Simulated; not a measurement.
{"material": "amorphous Si₅₅Al₃₄Mg₁₁ oxide", "nominal_atomic_percent": {"Al": 12.5, "Mg": 4.04, "O": 63.24, "Si": 20.22}, "how_its_cells_were_made": "The learned potential PET-MAD-S 1.6 cooled 6 melts of about 99 atoms (starting temperature 4000 to 4200 K) at 88 to 93 K/ps, with its pressure corrected to DFT's, to 45% of their starting temperature, and then to 300 K in a few ps. VASP, in r²SCAN+rVV10 without spin, then relaxed each glass's atoms and volume at 0 K. Springs kept the hot anions from pairing. So fast a quench leaves more disorder than a real glass has, and the composition may really crystallise or unmix.", "cell": "Number 4 of 6. One cell's values scatter about the glass's.", "atoms_in_the_cell": {"Al": 14, "Mg": 4, "O": 65, "Si": 20}, "structure": {"method": "A learned potential's quench, last relaxed in r²SCAN+rVV10 by our DFT code.", "cubic_cell_side_angstrom": 11.064, "positions_angstrom": {"Al": [[9.76, 2.5, 7.68], [5.9, 6.03, 4.68], [5.8, 11.0, 5.39], [5.43, 4.13, 8.56], [2.82, 0.68, 4.23], [2.69, 4.67, 7.81], [10.21, 7.76, 3.26], [2.15, 2.97, 2.54], [6.46, 1.05, 1.65], [1.23, 2.75, 5.86], [3.43, 0.32, 0.99], [8.59, 0.72, 10.15], [4.94, 9.82, 3.07], [0.38, 0.9, 0.93]], "Mg": [[7.96, 5.53, 2.97], [7.16, 1.69, 7.22], [9.22, 10.33, 1.4], [1.86, 9.59, 10.43]], "O": [[0.07, 6.9, 2.08], [1.78, 4.33, 9.27], [7.37, 0.8, 5.24], [8.69, 1.28, 8.51], [2.43, 8.31, 5.72], [6.09, 2.57, 2.34], [0.19, 8.86, 4.02], [10.76, 4.69, 11.02], [6.93, 4.91, 8.34], [4.99, 3.19, 4.72], [7.58, 6.26, 1.29], [3.68, 3.75, 2.58], [10.33, 4.35, 5.19], [10.28, 3.76, 8.72], [5.08, 11.01, 1.8], [10.99, 1.96, 6.61], [6.41, 8.61, 1.82], [0.11, 6.29, 9.09], [9.51, 6.51, 4.27], [8.82, 8.74, 2.7], [4.92, 8.13, 8.39], [2.88, 1.93, 5.56], [1.39, 4.74, 2.07], [2.66, 6.6, 7.62], [0.24, 8.67, 10.51], [9.17, 2.29, 4.01], [5.3, 10.82, 9.08], [9.06, 5.82, 6.88], [9.85, 0.99, 0.23], [6.9, 1.04, 10.91], [6.84, 5.1, 5.75], [1.79, 4.24, 6.45], [7.06, 7.18, 3.99], [4.4, 6.65, 5.17], [2.73, 1.23, 2.52], [10.98, 10.88, 2.27], [0.87, 8.49, 7.96], [7.17, 7.86, 10.35], [7.92, 0.47, 2.54], [4.29, 5.46, 8.96], [5.31, 1.38, 6.51], [1.29, 0.06, 4.6], [8.31, 3.24, 6.86], [2.15, 6.55, 3.81], [5.45, 9.81, 6.56], [5.02, 7.06, 0.42], [8.54, 10.03, 10.54], [0.75, 2.6, 1.35], [0.87, 2.86, 3.98], [6.48, 9.72, 4.01], [1.8, 0.27, 0.17], [9.39, 8.13, 8.82], [3.82, 8.54, 3.37], [0.35, 6.67, 6.13], [3.0, 7.7, 9.96], [3.42, 9.42, 0.67], [7.28, 9.41, 8.3], [2.59, 6.91, 1.27], [4.38, 11.02, 4.32], [4.26, 1.37, 10.89], [9.96, 4.14, 2.52], [9.66, 10.86, 4.48], [4.21, 3.65, 7.28], [5.99, 4.99, 3.24], [5.84, 2.45, 9.0]], "Si": [[0.23, 4.72, 9.45], [7.28, 8.54, 3.22], [10.09, 5.89, 5.66], [10.94, 7.88, 9.19], [5.5, 1.16, 9.93], [10.34, 3.35, 3.95], [7.79, 4.79, 6.99], [6.61, 7.34, 0.71], [0.05, 4.1, 1.35], [5.17, 3.6, 3.14], [8.14, 8.82, 9.53], [8.49, 0.82, 4.07], [3.83, 7.01, 8.75], [0.05, 10.44, 3.87], [5.69, 9.55, 8.08], [4.34, 2.56, 6.03], [3.25, 7.55, 4.5], [1.5, 7.56, 6.8], [3.6, 7.82, 0.45], [1.55, 6.38, 2.34]]}}, "density": {"method": "The volume that VASP's r²SCAN+rVV10 gave after the learned potential's quench.", "known_error": "It was 4% from the measured density (root mean square) in 45 oxide glasses and dense films.", "g_per_cm3": 2.55}, "thermal_conductivity": {"method": "Calculated by the harmonic theory of Allen and Feldman, in r²SCAN+rVV10 without spin, by our plane-wave PAW DFT code. That relaxed the cell's atoms again at its volume, to 0.003 eV/Å, and found its force constants by perturbation theory, at 500 eV and Γ. They were interpolated to 4×4×4 wavevectors, with the long-ranged forces of the Born charges. A mode's diffusivity sums its couplings to the others by the heat flux, and we gave that sum's delta function a Gaussian's standard deviation of 1.4 meV, which is four spacings of the lower half of the modes. The modes have Bose–Einstein statistics, and the structure is frozen at every temperature. Anharmonicity, the long free paths of sound waves, any electrons' heat and a film's interfaces are left out.", "known_error": "It usually reads low, and it failed its check on films. For about 55 bulk oxide glasses at room temperature, it gave a median 0.8 of the measured value, and 0.65 to 1.1 for eight in ten. About a quarter of those were measured as diffusivities, which we multiplied by our own heat capacities. For 19 oxide and nitride films the median was 0.8 too, but that range was 0.5 to 1.6, and it predicted the changes between one laboratory's films no better than assuming none. In–Zn and In–Ga–Zn oxides read 0.45 to 0.75, and no oxide of Hf or Zr could be checked. Other temperatures are nearly unchecked, and the cold values can be much lower still, as Si₃N₄'s was at 100 K.", "at_300_k_w_per_m_k": 1.02, "along_x_y_and_z_at_300_k_w_per_m_k": [1.2, 0.982, 0.868], "by_temperature_w_per_m_k": {"100 K": 0.462, "150 K": 0.675, "200 K": 0.827, "250 K": 0.936, "300 K": 1.02, "400 K": 1.12, "500 K": 1.18, "600 K": 1.23}}, "dielectric_response": {"method": "Perturbation theory in r²SCAN+rVV10 by our DFT code, on a shifted 2×2×2 mesh, with the ions' part from the harmonic modes at Γ. One soft mode can dominate that part in a cell.", "known_error": "These weren't themselves checked against measurements. In 356 oxide cells both constants were a median 2% above those of a method in VASP, whose static constant erred by about 25% against measured oxides. That one was 1.6 to 1.8 times too high for five of nine films with much La or Zr, and only 0.4 to 0.6 of the four highest measured constants, those of Nb₂O₅, SrTa₂O₆, LaLuO₃ and a bismuth borate.", "electronic_dielectric_constant": 2.39, "static_dielectric_constant": 5.94, "mean_born_charges_e": {"Al": 2.68, "Mg": 2.03, "O": -1.68, "Si": 3.19}}, "run_times": ["r²SCAN+rVV10 relaxation, perturbation theory with a field and Allen–Feldman sums in our DFT code (103 atoms): 470 s on 16 vCPUs (AMD EPYC)."]}